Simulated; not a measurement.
{"formula": "Ca4Se3", "space_group": "R-3m", "property": "one free layer's structure and bands, and the energy to peel it off the crystal", "method": {"name": "r²SCAN+rVV10", "program": "dft", "known_error": "In our tests its exfoliation energies lay within the wide scatter of measurements for three crystals and 35% under the one measurement for a fourth, and of gapless layers only graphene has been compared, whose work function it put 0.3 eV too low."}, "notes": ["The layer's values leave out spin–orbit coupling.", "The layer was relaxed with about 14 Å of vacuum between its images, keeping its symmetry, and wasn't tested for distortions or unstable vibrations. Its cell is converged to about 0.3% by its stress, with any steps made between relaxations in fixed cells.", "The space group and the ground state are the bulk crystal's, as are the sizes of the errors in the later notes, though their warnings about the method hold for the layer too."], "caution": "Some of these results are doubtful; see the notes after them.", "values": {"exfoliation_energy_meV_per_Å2": 94.4, "exfoliation_energy_meV_per_atom": 200, "layer_band_gap_eV": 0.0, "layer_states_at_fermi_level_per_eV_per_atom": 0.5, "layer_work_function_eV": 3.83, "layer_magnetic_order": "none", "layer_thickness_between_outermost_nuclei_Å": 10.42, "layer_strain_when_freed_percent": -0.7, "layer_spacing_in_the_crystal_Å": 13.53, "shortest_contact_between_layers_Å": 3.99}, "structure": {"free_layer": {"layer_group_in_its_standard_setting": "p-3m1", "cell": {"a": 4.106, "b": 4.106, "gamma": 120.0}, "columns": ["element", "x", "y", "height_Å"], "atoms": [["Ca", 0.0, 0.0, -5.208], ["Ca", 0.6667, 0.3333, -1.712], ["Ca", 0.3333, 0.6667, 1.712], ["Ca", 0.0, 0.0, 5.208], ["Se", 0.3333, 0.6667, -3.466], ["Se", 0.0, 0.0, 0.0], ["Se", 0.6667, 0.3333, 3.466]], "relaxed_in": "r²SCAN+rVV10"}, "bulk_crystal": {"cell": {"a": 4.134, "c": 40.603}, "sites": [["Ca", "6c", 0, 0, 0.1272], ["Ca", "6c", 0, 0, 0.3755], ["Se", "3a", 0, 0, 0], ["Se", "6c", 0, 0, 0.2485]], "relaxed_in": "r²SCAN+rVV10", "starting_structure": "a calculated one from the Alexandria database"}}, "ground_state": {"method": "r²SCAN+rVV10", "program": "dft", "energy_above_hull_meV_per_atom": 49, "magnetic_order": "none"}, "notes_on_the_results": {"notes": ["The shortest contact between the crystal's layers is Ca–Ca, which may be partly a chemical bond, unlike those in the van der Waals crystals of our tests.", "The remaining notes are on the crystal's structure and ground state.", "The ground state's bands, in r²SCAN+rVV10, touch or overlap only slightly, and that functional can close a real gap."]}, "run_times": {"this_property": ["r²SCAN+rVV10 single point, 5 runs (7 atoms, 980 k-points): 14 to 24 s each on 16 vCPUs (AMD EPYC), summing to 84 s.", "r²SCAN+rVV10 single point, 2 runs (7 atoms, 196 k-points, cell with vacuum): 13 to 14 s each on 4 vCPUs (AMD EPYC).", "r²SCAN+rVV10 relaxation in a fixed cell, 3 runs (7 atoms, 196 k-points, cell with vacuum): from 7 s (3 steps) to 10 s (4 steps) on 16 vCPUs (AMD EPYC), summing to 26 s.", "r²SCAN+rVV10 single point with band energies (7 atoms, 196 k-points, bands at 100 k-points, cell with vacuum): 9 s on 16 vCPUs (AMD EPYC).", "Together these used 34 vCPU-minutes."]}}